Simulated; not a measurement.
{"formula": "Pd8InSb2", "space_group": "C2/m", "property": "relaxed structure and formation energy", "method": {"name": "r²SCAN", "program": "dft", "known_error": "On alloys and other crystals with few anions or none in our tests, it missed measured formation enthalpies by 0.05 eV per atom and volumes by 1.5% on average. Its competing phases and elements may have used any of our builds. Put on one zero, their energies agreed within 0.13 meV per atom in nine of ten, but about one magnetic run in fifty ended in another state."}, "notes": ["A learned potential took the relaxation's first steps, and DFT finished it. No distortion of lower symmetry was looked for, except any that an order of spins or orbitals brings, so the crystal may be unstable against one.", "The values with spin–orbit coupling rest on a further run, with no atom moved. All the others leave it out.", "The hull is built from a list of measured and predicted phases of these elements, in the same method. Most of those were relaxed by a learned potential and then loosely by DFT, which in a few left the potential's cell as it was.", "In our tests the cohesive energies of 22 transition metals missed by 0.4 eV per atom on average, and a compound carries its elements' errors in proportion.", "The states at the Fermi level are averaged over about 0.1 eV.", "A label such as Pd1 counts that element's sites, in the structure's order.", "The formation energy is relative to fcc Pd (ferromagnetic in r²SCAN, unlike the real metal; the moments lower that metal by about 10 meV per Pd atom), tetragonal In and rhombohedral Sb.", "Our list of phases has no other structure of this formula, so none was compared."], "values": {"formation_energy_eV_per_atom": -0.439, "energy_above_hull_meV_per_atom": 43, "cohesive_energy_eV_per_atom": 4.1, "band_gap_eV": 0.0, "states_at_fermi_level_per_eV_per_atom": 0.37, "unenhanced_sommerfeld_coefficient_mJ_per_K2_per_mol_of_atoms": 0.86, "density_g_per_cm3": 10.91, "volume_Å3_per_atom": 16.74, "magnetic_order": "none", "formation_energy_with_spin_orbit_eV_per_atom": -0.432, "band_gap_with_spin_orbit_eV": 0.0, "states_at_fermi_level_with_spin_orbit_per_eV_per_atom": 0.37, "dimensions_of_bonding": 3, "is_polar": false, "nearest_neighbours_Å": {"Pd–Sb": 2.62, "Pd–In": 2.77}, "neighbours": {"Pd1": "2 Sb at 2.67 Å, 8 Pd at 2.76 to 3.06 Å and 1 In at 2.78 Å", "Pd2": "3 Sb (1 at 2.62 and 2 at 2.75 Å), 1 In at 2.78 Å and 8 Pd at 2.85 to 3.00 Å [cuboctahedron]", "Pd3": "3 Sb (1 at 2.68 and 2 at 2.89 Å), 7 Pd at 2.88 to 3.00 Å and 2 In at 3.09 Å [distorted cuboctahedron]", "Pd4": "1 Sb at 2.63 Å, 9 Pd at 2.76 to 3.06 Å and 2 In at 2.77 Å [cuboctahedron]", "In": "12 Pd (4 at 2.77, 4 at 2.78 and 4 at 3.09 Å) [cuboctahedron]", "Sb": "9 Pd at 2.62 to 2.89 Å"}, "shortest_distances_of_other_pairs_Å": {"Sb–Sb": 3.73}, "lowest_mixture_of_other_formulas": [{"formula": "Pd5InSb", "space_group": "P4/mmm", "share_of_atoms": 0.53, "formation_energy_eV_per_atom": -0.512, "structure_is_by_analogy": true}, {"formula": "Pd20Sb7", "space_group": "R-3", "share_of_atoms": 0.409, "formation_energy_eV_per_atom": -0.439, "structure_is_from": "the Materials Project"}, {"formula": "Pd3In", "space_group": "I4/mmm", "share_of_atoms": 0.061, "formation_energy_eV_per_atom": -0.503, "structure_is_from": "the Materials Project"}], "energy_above_that_mixture_meV_per_atom": 43}, "structure": {"cell": {"a": 14.855, "b": 4.115, "c": 6.425, "beta": 110.36}, "sites": [["Pd", "4i", 0.0882, 0, 0.459], ["Pd", "4i", 0.1744, 0, 0.9308], ["Pd", "4i", 0.3417, 0, 0.7701], ["Pd", "4i", 0.466, 0, 0.2519], ["In", "2a", 0, 0, 0], ["Sb", "4i", 0.3036, 0, 0.3306]], "relaxed_in": "r²SCAN", "before_relaxation": {"source": "a calculated one from the Alexandria database", "space_group": "C2/m", "cell": {"a": 14.947, "b": 4.128, "c": 6.5, "beta": 110.06}, "sites": [["Pd", "4i", 0.089, 0, 0.4594], ["Pd", "4i", 0.1753, 0, 0.9291], ["Pd", "4i", 0.3434, 0, 0.7733], ["Pd", "4i", 0.4648, 0, 0.2556], ["In", "2a", 0, 0, 0], ["Sb", "4i", 0.3007, 0, 0.3316]]}}, "notes_on_the_results": {"notes": ["The relaxed crystal is itself among the listed phases, one from Alexandria.", "No lower state came from starting with parallel spins."]}, "run_times": {"relaxation_and_ground_state": ["The learned potential PET-MAD, first guess at the structure, which DFT may not use (11 atoms): 19 s on 4 vCPUs (AMD EPYC).", "r²SCAN single point, 2 runs (11 atoms): 15 s (200 k-points, light settings) and 16 s (60 k-points, spin-polarised) on 4 vCPUs (AMD EPYC).", "r²SCAN single point, 3 runs (11 atoms): from 9 s (200 k-points, spin-polarised, light settings) to 15 s (512 k-points) on 16 vCPUs (AMD EPYC), summing to 36 s.", "r²SCAN relaxation (11 atoms, 243 k-points, 5 steps): 21 s on 16 vCPUs (AMD EPYC).", "r²SCAN single point with band energies (11 atoms, 240 k-points, bands at 366 k-points): 19 s on 16 vCPUs (AMD EPYC).", "r²SCAN single point with density of states (11 atoms, 135 k-points, 1,080-point k-mesh for the density of states): 14 s on 16 vCPUs (AMD EPYC).", "r²SCAN+SOC single point with density of states (11 atoms, 135 k-points, 1,080-point k-mesh for the density of states): 36 s on 16 vCPUs (AMD EPYC).", "Together these used 37 vCPU-minutes."]}}